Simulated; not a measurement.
{"formula": "C6H14O5", "space_group": "P2_1", "property": "band gap", "method": {"name": "HSE06, without phonons or spin–orbit coupling, but for the values that name the coupling", "program": "dft", "known_error": "In our tests on crystals of molecules or rare-gas atoms, HSE06's gap was 2 to 4.6 eV narrower than our G₀W₀'s and 3.8 narrower than one measured band gap, though 0.3 above one edge of absorption."}, "notes": ["HSE06's band edges were sought on its k-mesh, at points where the ground state's bands lie at or near their edges, and where its own levels pointed to a narrower gap. So a place that symmetry doesn't fix is usually taken from those bands, and is only rough.", "Coordinates of k are in the reciprocal axes of the conventional cell."], "values": {"band_gap_eV": 7.17, "gap_type": "indirect", "valence_top_at": "near k = (0, 0.36, 0)", "conduction_bottom_at": "near k = (0.13, 0, −0.27)", "least_direct_gap_eV": 7.24, "least_direct_gap_at": "near k = (0.13, 0, −0.27)", "band_gap_with_spin_orbit_eV": 7.17}, "structure": {"cell": {"a": 4.74, "b": 4.731, "c": 16.775, "beta": 94.01}, "sites": [["C", "2a", 0.0802, 0, 0.1321], ["C", "2a", 0.121, 0.8763, 0.2803], ["C", "2a", 0.1621, 0.7742, 0.4282], ["C", "2a", 0.2443, 0.0499, 0.0589], ["C", "2a", 0.2782, 0.9489, 0.2067], ["C", "2a", 0.322, 0.8247, 0.3541], ["H", "2a", -0.0191, 0.0535, 0.2931], ["H", "2a", -0.0061, 0.3719, 0.1804], ["H", "2a", 0.0575, 0.3158, 0.8775], ["H", "2a", 0.0173, 0.9516, 0.4364], ["H", "2a", 0.0352, 0.5813, 0.4214], ["H", "2a", 0.1002, 0.0776, 0.006], ["H", "2a", 0.2063, 0.1233, 0.706], ["H", "2a", 0.3772, 0.2379, 0.0669], ["H", "2a", 0.3808, 0.8691, 0.0485], ["H", "2a", 0.4173, 0.7707, 0.1942], ["H", "2a", 0.4532, 0.9157, 0.5067], ["H", "2a", 0.3939, 0.7002, 0.8074], ["H", "2a", 0.4076, 0.4524, 0.3061], ["H", "2a", 0.4592, 1.0089, 0.3646], ["O", "2a", 0.0391, 0.1287, 0.7384], ["O", "2a", 0.103, 0.7353, 0.8558], ["O", "2a", 0.3499, 0.7369, 0.4974], ["O", "2a", 0.4398, 0.1954, 0.2252], ["O", "2a", 0.4951, 0.0903, 0.6582]], "relaxed_in": "r²SCAN+rVV10", "starting_structure": "a measured one from the Crystallography Open Database"}, "ground_state": {"method": "r²SCAN+rVV10", "program": "dft", "energy_above_hull_meV_per_atom": 156, "band_gap_eV": 5.91, "magnetic_order": "none"}, "notes_on_the_results": {"notes": ["Spin–orbit coupling doesn't change the gap in r²SCAN on this structure, and so is taken not to change HSE06's.", "The remaining notes are on the crystal's structure and ground state.", "Its volume ends 6% smaller than in the measured structure from which it began. The calculation leaves out thermal and zero-point expansion.", "Another structure of this formula, a measured one (COD 2014866) in space group C2, made of separate C₆H₁₂O₄ and H₂O groups, lies 33 meV per atom below the crystal."]}, "run_times": {"this_property": ["HSE06 single point with band energies (50 atoms, 18 k-points, bands at 8 k-points): 24 s on 16 vCPUs (AMD EPYC).", "r²SCAN single point (50 atoms, 24 k-points): 20 s on 4 vCPUs (Intel Xeon).", "r²SCAN single point (50 atoms, 112 k-points): 22 s on 16 vCPUs (Intel Xeon).", "r²SCAN single point with band energies, 3 runs (50 atoms, 24 k-points): from 14 s (bands at 20 k-points) to 28 s (bands at 65 k-points) on 16 vCPUs (Intel Xeon), summing to 57 s.", "r²SCAN+SOC single point with band energies (50 atoms, 24 k-points, with a search for the band edges over many further k-points): 3.0 min on 16 vCPUs (Intel Xeon).", "Together these used 77 vCPU-minutes.", "Of these, the runs added for a study of the band edges with spin–orbit coupling (methods run: r²SCAN, r²SCAN+SOC) used 71 vCPU-minutes.", "A calculation may also rest on runs that weren't added for it."]}}